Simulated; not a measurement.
{"formula": "NiAl2O4", "space_group": "P4_122", "property": "phonon spectrum", "method": {"name": "harmonic phonons by finite displacements in r²SCAN+U", "program": "The DFT code for the forces and phonopy 4.13 for the interpolation, with our own scripts for the force constants and sums", "known_error": "In our tests of r²SCAN on magnetic insulators, mostly with a U, the highest optical frequency at Γ, without any longitudinal shift, was typically 1% from the measured one and at worst 35% (17 crystals), and the entropy, which lacks the spins' part, up to 22% too low (4)."}, "notes": ["The force constants are from frozen waves at 6 distinct wavevectors, on a superlattice that is at least 11 Å across.", "The LO–TO splitting is from Born charges and ε∞ found by perturbation theory with PBEsol+U, on the crystal as relaxed in PBEsol+U, with a U of 6.2 eV on Ni, so the longitudinal modes and the highest frequency are less sure than the rest.", "The optical frequencies at Γ are without the shift of the longitudinal modes.", "The sums over the modes are given whether or not the crystal survives to each temperature, and leave out anharmonicity, thermal expansion and the spins' part.", "An instability between the calculated wavevectors could be missed, as could a weak one to a uniform strain.", "The Debye temperature is that of a Debye spectrum with the same mean frequency, and can lie far from the usual one, which rests on the sound waves.", "The dispersion's lines are in the reciprocal axes of the conventional cell, and run from Γ up to the wave that doubles the primitive cell. A point with * is interpolated, which is least sure for the lowest branches, and can make a real mode imaginary. At ζ = 0 the longitudinal modes have their shift for that direction.", "The remaining notes are on the crystal's structure and ground state.", "In our tests on oxides of divalent Mn or Ni, the gap in r²SCAN with a U was mostly too narrow, by up to 1.8 eV.", "r²SCAN+U can choose the wrong magnetic order, or give one to a crystal that really has none."], "values": {"has_imaginary_modes": false, "highest_frequency_cm-1": 838, "optical_frequencies_at_gamma_cm-1": [172, 184, 186, 186, 192, 192, 233, 233, 237, 243, 255, 273, 273, 290, 295, 311, 312, 314, 314, 315, 331, 331, 345, 345, 360, 362, 370, 370, 375, 386, 388, 388, 412, 412, 432, 439, 441, 441, 442, 442, 450, 453, 456, 462, 473, 473, 496, 498, 506, 506, 526, 526, 543, 543, 545, 559, 577, 577, 586, 593, 593, 604, 607, 607, 626, 632, 643, 672, 672, 681, 690, 690, 697, 701, 724, 732, 732, 742, 770, 801, 801], "highest_longitudinal_frequency_at_gamma_cm-1": 837, "frequencies_at_zone_boundary_cm-1": {"Z": [112, 112, 112, 112, 166, 166, 191, 191, 206, 206, 219, 219, 261, 261, 262, 262, 287, 287, 299, 299, 308, 308, 318, 318, 337, 337, 373, 373, 377, 377, 387, 387, 392, 392, 409, 409, 420, 420, 433, 433, 436, 436, 468, 468, 471, 471, 480, 480, 483, 483, 501, 501, 504, 504, 520, 520, 567, 567, 573, 573, 575, 575, 579, 579, 607, 607, 619, 619, 655, 655, 680, 680, 686, 686, 693, 693, 722, 722, 759, 759, 765, 765, 831, 831], "X": [126, 137, 152, 155, 171, 190, 193, 201, 210, 216, 233, 246, 250, 251, 258, 272, 272, 282, 288, 289, 308, 330, 332, 345, 349, 365, 383, 385, 392, 393, 398, 400, 400, 402, 403, 411, 412, 420, 424, 425, 427, 433, 439, 444, 446, 457, 464, 466, 471, 494, 496, 509, 510, 513, 517, 529, 552, 562, 570, 571, 578, 581, 584, 585, 596, 609, 625, 625, 634, 640, 656, 677, 692, 698, 701, 709, 721, 724, 761, 763, 764, 775, 827, 834], "R": [143, 143, 144, 144, 173, 173, 180, 180, 199, 199, 236, 236, 252, 252, 269, 269, 278, 278, 306, 306, 330, 330, 345, 345, 362, 362, 372, 372, 378, 378, 399, 399, 401, 401, 405, 405, 421, 421, 423, 423, 430, 430, 454, 454, 458, 458, 469, 469, 480, 480, 497, 497, 503, 503, 525, 525, 552, 552, 569, 569, 577, 577, 593, 593, 595, 595, 614, 614, 652, 652, 667, 667, 694, 694, 705, 705, 722, 722, 748, 748, 780, 780, 834, 834], "M": [163, 167, 178, 178, 187, 187, 210, 222, 228, 228, 249, 249, 275, 282, 282, 282, 282, 290, 290, 299, 310, 310, 321, 326, 352, 359, 359, 361, 362, 375, 375, 388, 398, 405, 405, 409, 416, 423, 430, 430, 448, 448, 455, 462, 470, 475, 476, 476, 484, 488, 494, 502, 502, 507, 507, 512, 541, 541, 545, 558, 589, 596, 596, 601, 606, 614, 614, 627, 640, 647, 662, 662, 682, 682, 701, 725, 725, 730, 742, 742, 802, 802, 806, 806], "A": [176, 176, 183, 183, 195, 195, 207, 207, 229, 229, 232, 232, 246, 246, 259, 259, 294, 294, 305, 305, 335, 335, 342, 342, 365, 365, 374, 374, 377, 377, 385, 385, 388, 388, 399, 399, 416, 416, 421, 421, 437, 437, 454, 454, 461, 461, 468, 468, 484, 484, 509, 509, 517, 517, 518, 518, 542, 542, 560, 560, 584, 584, 597, 597, 598, 598, 616, 616, 649, 649, 655, 655, 693, 693, 706, 706, 725, 725, 756, 756, 800, 800, 807, 807]}, "dispersion_cm-1": {"(ζ, 0, 0)": {"ζ = 0": [0, 0, 0, 172, 184, 186, 186, 192, 192, 233, 234, 237, 243, 255, 273, 273, 290, 295, 311, 312, 314, 314, 315, 331, 331, 345, 345, 360, 362, 370, 370, 375, 386, 387, 388, 412, 426, 432, 439, 441, 441, 442, 444, 450, 453, 456, 462, 473, 496, 496, 498, 506, 526, 526, 542, 543, 545, 552, 559, 577, 577, 586, 593, 593, 604, 607, 625, 626, 632, 643, 672, 681, 683, 690, 697, 701, 724, 729, 732, 742, 770, 800, 801, 837], "ζ = 1/4*": [66, 81, 134, 173, 177, 187, 191, 198, 206, 210, 230, 236, 245, 248, 259, 281, 286, 288, 292, 306, 310, 327, 328, 338, 349, 360, 361, 367, 371, 376, 378, 385, 390, 394, 406, 407, 418, 429, 432, 433, 438, 439, 440, 449, 452, 454, 462, 483, 487, 494, 500, 501, 514, 515, 525, 540, 550, 552, 558, 574, 576, 587, 589, 597, 605, 609, 619, 625, 636, 638, 661, 683, 689, 695, 696, 708, 717, 729, 748, 749, 771, 788, 813, 837], "ζ = 1/2": [126, 137, 152, 155, 171, 190, 193, 201, 210, 216, 233, 246, 250, 251, 258, 272, 272, 282, 288, 289, 308, 330, 332, 345, 349, 365, 383, 385, 392, 393, 398, 400, 400, 402, 403, 411, 412, 420, 424, 425, 427, 433, 439, 444, 446, 457, 464, 466, 471, 494, 496, 509, 510, 513, 517, 529, 552, 562, 570, 571, 578, 581, 584, 585, 596, 609, 625, 625, 634, 640, 656, 677, 692, 698, 701, 709, 721, 724, 761, 763, 764, 775, 827, 834]}, "(ζ, ζ, 0)": {"ζ = 0": [0, 0, 0, 172, 184, 186, 186, 192, 192, 233, 234, 237, 243, 255, 273, 273, 290, 295, 311, 312, 314, 314, 315, 331, 331, 345, 345, 360, 362, 370, 370, 375, 386, 387, 388, 412, 426, 432, 439, 441, 441, 442, 444, 450, 453, 456, 462, 473, 496, 496, 498, 506, 526, 526, 542, 543, 545, 552, 559, 577, 577, 586, 593, 593, 604, 607, 625, 626, 632, 643, 672, 681, 683, 690, 697, 701, 724, 729, 732, 742, 770, 800, 801, 837], "ζ = 1/4*": [111, 113, 170, 179, 186, 189, 196, 202, 209, 213, 228, 233, 246, 259, 268, 273, 276, 286, 301, 307, 310, 319, 326, 331, 347, 355, 371, 371, 374, 384, 389, 390, 393, 398, 403, 406, 417, 424, 430, 435, 437, 441, 445, 446, 457, 465, 469, 481, 486, 486, 496, 499, 508, 517, 518, 527, 542, 551, 561, 574, 579, 585, 588, 592, 605, 610, 617, 626, 635, 640, 670, 678, 687, 688, 706, 710, 715, 738, 742, 760, 766, 802, 802, 831], "ζ = 1/2": [163, 167, 178, 178, 187, 187, 210, 222, 228, 228, 249, 249, 275, 282, 282, 282, 282, 290, 290, 299, 310, 310, 321, 326, 352, 359, 359, 361, 362, 375, 375, 388, 398, 405, 405, 409, 416, 423, 430, 430, 448, 448, 455, 462, 470, 475, 476, 476, 484, 488, 494, 502, 502, 507, 507, 512, 541, 541, 545, 558, 589, 596, 596, 601, 606, 614, 614, 627, 640, 647, 662, 662, 682, 682, 701, 725, 725, 730, 742, 742, 802, 802, 806, 806]}, "(0, 0, ζ)": {"ζ = 0": [0, 0, 0, 172, 184, 186, 186, 192, 192, 233, 233, 237, 243, 255, 273, 273, 290, 295, 312, 314, 314, 314, 315, 331, 331, 345, 345, 360, 362, 370, 370, 379, 386, 387, 387, 412, 412, 437, 439, 441, 442, 442, 450, 453, 456, 462, 468, 473, 473, 498, 506, 506, 526, 526, 540, 543, 543, 557, 559, 577, 577, 586, 593, 593, 604, 607, 607, 626, 643, 672, 672, 673, 681, 690, 690, 697, 724, 732, 732, 742, 770, 801, 801, 828], "ζ = 1/4*": [58, 58, 89, 154, 157, 188, 192, 192, 199, 223, 226, 227, 255, 256, 267, 280, 291, 292, 292, 306, 313, 314, 315, 321, 322, 350, 361, 365, 370, 374, 379, 383, 385, 387, 403, 416, 421, 426, 429, 432, 441, 449, 455, 459, 462, 468, 472, 476, 483, 487, 498, 500, 513, 522, 526, 548, 555, 556, 561, 569, 574, 585, 589, 592, 605, 607, 610, 625, 649, 658, 676, 680, 683, 688, 691, 696, 723, 723, 746, 751, 769, 778, 820, 831], "ζ = 1/2": [112, 112, 112, 112, 166, 166, 191, 191, 206, 206, 219, 219, 261, 261, 262, 262, 287, 287, 299, 299, 308, 308, 318, 318, 337, 337, 373, 373, 377, 377, 387, 387, 392, 392, 409, 409, 420, 420, 433, 433, 436, 436, 468, 468, 471, 471, 480, 480, 483, 483, 501, 501, 504, 504, 520, 520, 567, 567, 573, 573, 575, 575, 579, 579, 607, 607, 619, 619, 655, 655, 680, 680, 686, 686, 693, 693, 722, 722, 759, 759, 765, 765, 831, 831]}}, "density_of_states": {"bin_width_cm-1": 50, "percent_of_modes": [0, 1, 2, 6, 6, 8, 7, 10, 11, 10, 6, 9, 6, 6, 5, 4, 2]}, "mean_frequency_cm-1": 456, "mean_frequency_by_element_cm-1": {"Ni": 252, "Al": 441, "O": 514}, "debye_temperature_of_the_mean_frequency_K": 874, "widest_gap_cm-1": 0, "zero_point_energy_meV_per_atom": 84.8, "vibrational_free_energy_meV_per_atom": {"50 K": 85, "100 K": 84, "200 K": 80, "298 K": 70, "600 K": 8, "1000 K": -128}, "vibrational_entropy_J_per_K_mol_atoms": {"50 K": 0.2, "100 K": 1.6, "200 K": 6.8, "298 K": 12.5, "600 K": 26.4, "1000 K": 38.3}, "isochoric_heat_capacity_J_per_K_mol_atoms": {"50 K": 0.7, "100 K": 3.9, "200 K": 11.7, "298 K": 16.8, "600 K": 22.3, "1000 K": 23.9}, "isochoric_specific_heat_at_298_K_J_per_g_K": 0.665, "mean_on_site_force_constant_N_per_m": {"Ni": 258, "Al": 354, "O": 274}, "rms_displacement_along_one_axis_at_298_K_Å": {"Ni": 0.057, "Al": 0.056, "O": 0.062}, "rms_displacement_along_one_axis_at_0_K_Å": {"Ni": 0.036, "Al": 0.041, "O": 0.049}, "rms_displacement_by_axis_at_298_K_Å": {"Ni": {"c": 0.058, "perpendicular to c": 0.057}, "Al": {"c": 0.056, "perpendicular to c": 0.055}, "O": {"c": 0.062, "perpendicular to c": 0.061}}}, "measured": ["Measured on NiAl2O4 (Fd-3m): heat capacity 131.57 J/(mol K) (298 K).", "Measured on Al2NiO4 (alloy, Fd-3m): highest zone-centre phonon 748 cm⁻¹ (nanostructure, Raman).", "Measured on NiAl2O4 (Fd-3m): standard entropy 98.4 J/(mol K) (298 K).", "Measured on NiAl2O4 (Fd-3m): standard entropy 98.32 J/(mol K) (298 K)."], "structure": {"cell": {"a": 5.699, "c": 7.998}, "sites": [["Ni", "4a", 0, 0.247, 0], ["Al", "4b", 0.5, 0.2457, 0], ["Al", "4c", 0.2551, 0.2551, 0.375], ["O", "8d", 0.0103, 0.2671, 0.7428], ["O", "8d", 0.2662, 0.4915, 0.9883]], "relaxed_in": "r²SCAN+U (U = 2.4 eV on Ni)", "starting_structure": "a calculated one from the Open Quantum Materials Database"}, "ground_state": {"method": "r²SCAN+U", "program": "dft", "energy_above_hull_meV_per_atom": 0, "magnetic_order": "antiferromagnetic"}, "notes_on_the_results": {"notes": ["The zone's boundary is listed only where a wave doubles the cell. The softest mode there has 40% of its kinetic energy on Ni, 33% on O and 28% on Al, and moves the atoms mostly perpendicular to c. Ni moves furthest.", "The spectrum has no gap wider than 6 cm⁻¹.", "The forces are those of its calculated antiferromagnetic order at 0 K."]}, "run_times": {"this_property": ["r²SCAN+U single point (56 atoms, 16 k-points, spin-polarised): 61 s on 4 vCPUs (AMD EPYC).", "r²SCAN+U single point, 100 runs (spin-polarised): from 22 s (56 atoms, 16 k-points) to 94 s (112 atoms, 8 k-points) on 16 vCPUs (AMD EPYC), summing to 88 min.", "PBEsol+U single point (56 atoms, 3×3×3 k-mesh, spin-polarised): 63 s on 4 vCPUs (AMD EPYC).", "PBEsol+U single point (56 atoms, 5×5×5 k-mesh, spin-polarised): 33 s on 16 vCPUs (AMD EPYC).", "PBEsol+U relaxation (56 atoms, 3×3×3 k-mesh, spin-polarised, 5 steps): 24 s on 16 vCPUs (AMD EPYC).", "PBEsol+U single point with band energies, 3 runs (56 atoms, 5×5×5 k-mesh, spin-polarised): from 43 s (bands at 9 k-points) to 1.7 min (bands at 52 k-points) on 16 vCPUs (AMD EPYC), summing to 3.8 min.", "PBEsol+U DFPT permittivity and Born charges with their ground state (56 atoms, 3×3×3 k-mesh, 4×4×4 k-mesh for the field's response in a reduced basis, spin-polarised): 8.1 min on 16 vCPUs (AMD EPYC).", "phonopy, phonon spectrum and thermal properties from given force constants (28 atoms): 6 s on 4 vCPUs (AMD EPYC).", "phonopy, phonon density of states from given force constants (28 atoms): 3 s on 4 vCPUs (AMD EPYC).", "phonopy, phonon dispersion from given force constants (28 atoms): 2 s on 4 vCPUs (AMD EPYC).", "Together these used 27 vCPU-hours."]}}